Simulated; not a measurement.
{"formula": "La3MgIn3", "space_group": "C2/m", "property": "electric field gradients and quadrupole couplings", "method": {"name": "r²SCAN", "program": "dft", "known_error": "In our tests on 74 crystals, none a known magnet or with a U, 83 quadrupole couplings lay typically 10% from the measured ones, but small ones can be far off, and in four salts with nearly degenerate d orbitals Fe's Mössbauer splittings were mostly 1.6 to 3 times too large."}, "notes": ["The gradients are for atoms at rest. Vzz is the tensor's principal value of largest size. A coupling is the size of eQVzz/h, for the isotope's tabulated quadrupole moment Q (Stone, IAEA, INDC(NDS)-0833, 2021). A site's number counts its element's sites in the structure's order.", "Spin–orbit coupling is left out, which can move the gradients at and beside In. In our tests it moved some heavy elements' by next to nothing, and Bi's in Bi₂Se₃ by over half.", "At La1, La2, La3 and Mg, a coarser mesh of k-points may change the gradient by up to a quarter, or by 0.04 × 10²¹ V/m² where it is small.", "The gradients are those of the magnetic state, whose order, uneven filling of the orbitals or slight distortion can give a site a gradient or an asymmetry that the structure's symmetry forbids. Where it makes a site's atoms differ, the largest is given. An NQR line leaves out the hyperfine field of that order, which would split it."], "caution": "Some of these results are doubtful; see the notes after them.", "structure": {"cell": {"a": 12.032, "b": 4.895, "c": 15.798, "beta": 109.97}, "sites": [["La", "4i", 0.0288, 0, 0.3789], ["La", "4i", 0.0945, 0, 0.9168], ["La", "4i", 0.243, 0, 0.2206], ["Mg", "4i", 0.2573, 0, 0.5954], ["In", "4i", 0.3742, 0, 0.4502], ["In", "4i", 0.3845, 0, 0.9277], ["In", "4i", 0.4598, 0, 0.7659]], "relaxed_in": "r²SCAN", "starting_structure": "a calculated one from the Alexandria database"}, "values": {"sites": {"La1": {"Vzz_1e21_V_per_m2": 11.3, "asymmetry": 0.24, "isotope": "139La", "quadrupole_coupling_size_MHz": 56.3, "highest_NQR_line_MHz": 12.0}, "La2": {"Vzz_1e21_V_per_m2": -4.69, "asymmetry": 0.03, "isotope": "139La", "quadrupole_coupling_size_MHz": 23.4, "highest_NQR_line_MHz": 5.0}, "La3": {"Vzz_1e21_V_per_m2": -4.12, "asymmetry": 0.05, "isotope": "139La", "quadrupole_coupling_size_MHz": 20.5, "highest_NQR_line_MHz": 4.4}, "Mg": {"Vzz_1e21_V_per_m2": -0.78, "asymmetry": 0.61, "isotope": "25Mg", "quadrupole_coupling_size_MHz": 3.75, "highest_NQR_line_MHz": 1.06}, "In1": {"Vzz_1e21_V_per_m2": 7.98, "asymmetry": 0.18, "Vzz_axis": "along a", "isotope": "115In", "quadrupole_coupling_size_MHz": 149, "highest_NQR_line_MHz": 24.7}, "In2": {"Vzz_1e21_V_per_m2": -7.03, "asymmetry": 1.0, "isotope": "115In", "quadrupole_coupling_size_MHz": 131, "highest_NQR_line_MHz": 20.0}, "In3": {"Vzz_1e21_V_per_m2": 6.66, "asymmetry": 0.93, "Vzz_axis": "at 55° to its shortest bond (to Mg)", "isotope": "115In", "quadrupole_coupling_size_MHz": 124, "highest_NQR_line_MHz": 19.2}}}, "ground_state": {"method": "r²SCAN", "program": "dft", "energy_above_hull_meV_per_atom": 35, "magnetic_order": "ferromagnetic"}, "notes_on_the_results": {"notes": ["By Löwdin's projections, In1's p orbital along the axis of Vzz holds 0.86 electrons, and the two across it 1.01 each on average; In2's p orbital along the axis of Vzz holds 0.90 electrons, and the two across it 0.77 each on average; In3's p orbital along the axis of Vzz holds 0.77 electrons, and the two across it 0.94 each on average. These counts move charge from anions to cations, so they compare only between sites with like neighbours, and to about 0.03 electron. In our tests an imbalance of under 0.2 electron followed the gradient poorly.", "Where the asymmetry is near 1, Vzz's sign and axis say little.", "The remaining notes are on the crystal's structure and ground state.", "DFT often gives a metal weak moments that the real one lacks, so this one's may not be real."]}, "run_times": {"this_property": ["r²SCAN single point with electric field gradients, 2 runs (14 atoms, spin-polarised): 80 s (240 k-points) and 2.5 min (432 k-points) on 16 vCPUs (AMD EPYC).", "r²SCAN single point (14 atoms, 240 k-points, spin-polarised): 1.7 min on 16 vCPUs (AMD EPYC).", "Together these used 87 vCPU-minutes."]}}